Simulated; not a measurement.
{"formula": "Ca6Pd2N", "space_group": "P2_1/c", "property": "magnetic ground state among collinear orders", "method": {"name": "r²SCAN", "program": "dft", "known_error": "On metals with no moment on V to Ni or in an f shell in our tests, it told rightly whether a magnet has a net moment or is an antiferromagnet in 4 of 7, gave moments to 7 of 18 that have no magnetic order, and made weak magnets' moments several times too large. Its competing phases and elements may have used any of our builds. Put on one zero, their energies agreed within 0.13 meV per atom in nine of ten, but about one magnetic run in fifty ended in another state."}, "notes": ["This is the lowest state found from two collinear starts."], "caution": "Some of these results are doubtful; see the notes after them.", "values": {"magnetic_order": "ferromagnetic", "kind_of_order_is_decided_in_this_method": false, "net_moment_μB_per_formula_unit": 0.31, "magnetisation_T": 0.015, "spin_polarisation_at_fermi_level_percent": -10}, "structure": {"cell": {"a": 6.696, "b": 7.488, "c": 11.529, "beta": 124.56}, "sites": [["Ca", "4e", 0.126, 0.0341, 0.2386], ["Ca", "4e", 0.2089, 0.71, 0.0565], ["Ca", "4e", 0.3573, 0.1568, 0.0568], ["Pd", "4e", 0.2844, 0.0998, 0.7491], ["N", "2a", 0, 0, 0]], "relaxed_in": "r²SCAN", "starting_structure": "a calculated one from the Alexandria database"}, "ground_state": {"method": "r²SCAN", "program": "dft", "energy_above_hull_meV_per_atom": 22}, "notes_on_the_results": {"notes": ["The polarisation is averaged over about 0.1 eV, and is negative since it favours the minority spin.", "The magnetic order is undecided, since no order with opposed spins was tried. The values are for parallel spins. The moment lies between the atoms. DFT often gives a metal weak moments that the real one lacks, so this one's may not be real."]}}